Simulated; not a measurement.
{"formula": "ZnNbO3F", "space_group": "C2/m", "property": "effective masses", "method": {"name": "r²SCAN without spin–orbit coupling or phonons, as the bare bands' conductivity masses, averaged over each edge's carriers at 300 K", "program": "The DFT code and BoltzTraP2 26.3.1", "known_error": "We have no test on bands as narrow as its holes', whose masses depend strongly on the functional, and whose real carriers often hop as small polarons, while in our tests the electrons' masses of 12 semiconductors were 8% off HSE06's."}, "notes": ["A carrier's mass is the harmonic mean over directions.", "The distance to the next band is the least at one k-point, among the states within 0.1 eV of the edge.", "Coordinates of k are in the reciprocal axes of the conventional cell.", "The remaining notes are on the crystal's structure and ground state.", "In a wide-gap oxide of Ti, V, Nb, Ta, Mo or W, the gap in r²SCAN is typically 0 to 15% below the measured edge of absorption, by our tests."], "structure": {"cell": {"a": 13.351, "b": 3.801, "c": 6.634, "beta": 107.28}, "sites": [["Zn", "4i", 0.0891, 0, 0.203], ["Nb", "4i", 0.1824, 0, 0.7856], ["O", "4i", 0.0661, 0, 0.8831], ["O", "4i", 0.1286, 0, 0.5078], ["O", "4i", 0.2748, 0, 0.1481], ["F", "4i", 0.3467, 0, 0.7843]], "relaxed_in": "r²SCAN", "starting_structure": "a calculated one from the Open Quantum Materials Database"}, "values": {"electron_mass_mₑ": 3.0, "electron_masses_by_direction_mₑ": {"along b": 1.2, "at 4° from c": 9.2, "at 4° from the normal to the bc plane": 14}, "electron_density_of_states_mass_mₑ": 5.9, "effective_density_of_conduction_states_at_300_K_per_cm3": 3.6e+20, "conduction_bottom_at": "near k = (0.49, 0, −0.36)", "distance_to_the_next_conduction_band_eV": 0.04, "hole_mass_mₑ": 4.4, "hole_masses_by_direction_mₑ": {"at 4° from c": 1.8, "at 4° from the normal to the bc plane": 12, "along b": 35}, "hole_density_of_states_mass_mₑ": 11, "effective_density_of_valence_states_at_300_K_per_cm3": 9.2e+20, "valence_top_at": "near k = (0.96, 0.19, 0)", "distance_to_the_next_valence_band_eV": 0.37}, "ground_state": {"method": "r²SCAN", "program": "dft", "energy_above_hull_meV_per_atom": 21, "magnetic_order": "none"}, "notes_on_the_results": {"notes": ["The remaining notes are on the crystal's structure and ground state.", "The crystal's relaxation began in space group P-1 with 12 atoms in the primitive cell, and ended within 0.03 Å of the higher symmetry of space group C2/m."]}, "run_times": {"this_property": ["r²SCAN single point with band energies, 5 runs (12 atoms, 60 k-points): from 8 s (bands at 182 k-points) to 12 s (bands at 320 k-points) on 16 vCPUs (AMD EPYC), summing to 47 s.", "r²SCAN single point with band energies (12 atoms, 60 k-points, bands at 2 k-points): 14 s on 4 vCPUs (AMD EPYC).", "BoltzTraP2, band interpolation and Boltzmann transport (12 atoms, 4 bands, 702 irreducible k-points): 17 s on 4 vCPUs (Intel Xeon).", "Together these used 15 vCPU-minutes."]}}